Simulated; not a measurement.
{"formula": "LiMgAlF6", "space_group": "P321", "property": "spin–orbit splittings at the band edges", "method": {"name": "r²SCAN with spin–orbit coupling", "program": "dft", "known_error": "In our tests on 11 semiconductors with no atom heavier than tellurium, r²SCAN's split-off energies were typically 5% under the measured ones (in Carrier and Wei, arXiv:cond-mat/0403409), while its gaps are usually too narrow, and its spin splittings have had only one test against measurement (Sakano et al., arXiv:1205.3005)."}, "notes": ["The bands, and so the gap, were made self-consistent with spin–orbit coupling, with no atom moved.", "Coordinates of k are in the reciprocal axes of the conventional cell.", "The remaining notes are on the crystal's structure and ground state.", "The gap of a halide in r²SCAN is typically 25 to 35% too narrow, by our tests."], "structure": {"cell": {"a": 8.298, "c": 4.508}, "sites": [["Li", "3e", 0.298, 0, 0], ["Mg", "3f", 0.6404, 0, 0.5], ["Al", "1b", 0, 0, 0.5], ["Al", "2d", "1/3", "2/3", 0.0048], ["F", "6g", 0.0959, 0.8862, 0.2801], ["F", "6g", 0.1268, 0.5516, 0.2332], ["F", "6g", 0.2189, 0.7595, 0.7784]], "relaxed_in": "r²SCAN", "starting_structure": "a calculated one from the Materials Project"}, "values": {"r²SCAN_gap_without_the_coupling_eV": 8.96, "r²SCAN_gap_with_the_coupling_eV": 8.96, "valence_top_at": "near k = (0, 0, 0.17)", "conduction_bottom_at": "Γ", "valence_spin_splitting_meV": 15, "conduction_spin_splitting_meV": 0, "conduction_spin_splitting_coefficient_α_eV_Å": "under 0.05"}, "ground_state": {"method": "r²SCAN", "program": "dft", "energy_above_hull_meV_per_atom": 0, "magnetic_order": "none"}, "notes_on_the_results": {"notes": ["Without the coupling, neither edge is a threefold level that lies clear of the other bands, so no split-off energy is given.", "Spins at the valence edge: the band's two branches lie 15 meV apart, with their spins along [0 0 1]. The edge is a valley away from the k-points at which time reversal makes them meet, so it has no linear coefficient.", "Spins at the conduction edge: the band's two branches lie within 1 meV of each other. Near Γ they have no splitting that is linear in k, or one with a coefficient under 0.05 eV Å."]}, "run_times": {"this_property": ["r²SCAN+SOC single point with band energies (27 atoms, 36 k-points, with a search for the band edges over many further k-points): 49 s on 16 vCPUs (AMD EPYC)."]}}